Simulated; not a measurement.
{"subject": "a clean grain boundary", "material": "ZrO2 (monoclinic)", "boundary": "(-111) twin boundary", "method": "Plane-wave PAW DFT in our DFT code, at 0 K, without vibrations or spin–orbit coupling. The cell is a periodic bicrystal of 120 atoms, with two equivalent boundaries about 16 Å apart. r²SCAN relaxed its atoms (to 0.01 eV/Å, from a shaken start in place of the program's test for saddles) and its third vector, with the other two held at r²SCAN's bulk lattice. The boundary's energy is the bicrystal's excess over the perfect crystal, on the same k-points in the plane. The work of separation is the energy to part one boundary into two faces in the same repeat, so it has no plastic work and no larger reconstruction. The faces are as the cut leaves them, and may keep part of the boundary. r²SCAN relaxed the faces on a coarser mesh, and their energy is on the bicrystal's. The values in HSE06 and PBEsol are single points on r²SCAN's structures, scaled evenly to each method's own bulk volume. The bicrystal's mesh has 9 k-points (7 in HSE06), a Gaussian smearing of 0.01 eV is extrapolated to none, and the smooth cutoff's middle is 540 eV in r²SCAN, 510 eV in HSE06 and 510 eV in PBEsol. The search for lower electronic states was on for these energies.", "search": "Potentials only proposed the structures. 4,340 trials, many with annealing, varied the grains' slide and the boundary's number of atoms, in repeats of up to 2 coincidence cells, at the crystal's own composition. Most ran on the learned potential NEP89, and the learned potential PET-MAD ranked the best. The first two searches, which were independent, did not end on the same energy. r²SCAN relaxed 4 candidates, and this is the lowest that ended soundly, or the simplest within 0.003 J/m² plus 0.7% of it. The cut is the weakest that the potential found among 54 flat and wavy ones.", "lab_check": "Too few measurements could be compared to pass or fail our energies of oxides' boundaries. The mean error of r²SCAN was 0.83 J/m² for 2 loosely measured polycrystals, MgO and Al₂O₃ (45% of their size). Two or three ordered boundaries stood for each.", "our_tests": "These are of samples from all our crystals. Of 62 boundaries searched again, about three times as long and from other seeds, 4 fell by 3 to 5% in energy and no other by over 1%. In 30, grains 1.7 times as thick changed the energy by 1.3% on average (at most 6.5%), and the excess volume by 0.03 Å (10% of its mean). Relaxing 13 again, with no symmetry and the program's own tolerances and test for saddles, left 12 within 0.5%, while one grain of the other transformed. On six, VASP's r²SCAN was within 3% of our DFT code's in the work of separation, and in the energy within 4%, or 0.003 J/m² for a twin of 0.02.", "doubts": ["Its work of separation is an upper bound, as a larger repeat or a further search may find a weaker cut.", "Some of these results are doubtful; see the notes after them."], "geometry": {"relation": "The upper grain is the lower one turned by 180° about the boundary's normal.", "disorientation_deg": 105, "lower_grain's_directions": {"x": "[101]"}, "r²SCAN_lattice_constants_A": [5.153, 5.225, 5.33], "r²SCAN_beta_deg": 99.4, "space_group": "P2₁/c", "in_series": ["twins by 180° about the boundary's normal"]}, "boundary_energy_J_m2": {"r²SCAN": 0.85, "HSE06": 0.904, "PBEsol": 0.798}, "work_of_separation_J_m2": {"r²SCAN": 1.47, "HSE06": 1.21, "PBEsol": 1.37}, "agreement": "The methods agree on the sign of the boundary's energy, and span 12% of r²SCAN's value. The methods agree on the sign of the work of separation, and span 18% of r²SCAN's value.", "r²SCAN_form": {"about": "A bond joins unlike atoms within 2.83 Å, so any between like atoms go uncounted. An atom is disturbed if its nearest shells, of twelve or more atoms, lie, as a root mean square, over a tenth of the shortest bond from their places in either grain. A hole's radius is the distance from its middle to the nearest nucleus. Counts are for one boundary.", "excess_volume_A3_per_A2": -0.06, "repeat_in_coincidence_cells": 1, "repeat's_area_A2": 44.6, "the_boundary's_plane_is": "no mirror or glide plane", "disturbed_atoms_per_nm2": 42.6, "net_bonds_missing_per_nm2": 0.0, "bonds_cut_in_separation_per_nm2": 13.5, "shortest_distances_A": {"bicrystal": {"O–O": 2.42, "O–Zr": 2.0, "Zr–Zr": 3.29}, "bulk": {"O–O": 2.55, "O–Zr": 2.05, "Zr–Zr": 3.35}}, "roomiest_hole's_radius_A": {"bicrystal": 2.1, "bulk": 2.04}}, "r²SCAN_sites": {"about": "The 12 most disturbed of the boundary's unlike sites, and then the bulk's. The bulk's charges and moments are each element's mean.", "columns": ["element", "height_over_the_boundary_A", "in_each_repeat", "bonds", "shortest_bond_A", "mean_bond_A", "voronoi_volume_A3", "bader_charge_e"], "rows": [["O", -0.19, 1, 3, 2.0, 2.07, 12.1, -1.28], ["O", 0.04, 1, 4, 2.1, 2.37, 13.9, -1.37], ["O", 0.46, 1, 3, 2.11, 2.12, 13.1, -1.32], ["Zr", 0.64, 1, 7, 2.03, 2.17, 9.7, 2.67], ["Zr", 1.01, 1, 7, 2.12, 2.18, 10.0, 2.67], ["O", 0.34, 1, 4, 2.15, 2.19, 11.8, -1.35], ["O", 1.24, 1, 3, 2.09, 2.13, 13.5, -1.32], ["Zr", 0.81, 1, 7, 2.09, 2.18, 9.7, 2.68], ["O", -1.37, 1, 4, 2.19, 2.21, 12.0, -1.37], ["O", -1.76, 1, 3, 2.04, 2.15, 14.2, -1.34], ["O", -1.59, 1, 4, 2.1, 2.21, 12.2, -1.36], ["O", -2.58, 1, 3, 2.07, 2.1, 13.4, -1.32], ["Zr", "bulk", null, 7, 2.05, 2.16, 9.4, 2.69], ["O", "bulk", null, 4, 2.15, 2.21, 12.5, -1.34], ["O", "bulk", null, 3, 2.05, 2.09, 13.5, -1.34]]}, "band_edges_eV": {"about": "The bicrystal's levels are of its sampled k-points alone, which can miss their extremes by tenths of an eV, and a level within about 0.05 eV of an edge can't be told from it. The grains' edges are the perfect crystal's, aligned by the potentials at the atoms in their middles, and where the grains differ, the edge nearer to midgap is taken, and their offset alone narrows the cell's gap. A level beyond its edge, or a gap wider than the crystal's, comes from that sampling or the thin grains, and means only that no level was found in the gap there.", "r²SCAN": {"gap": 4.15, "the_perfect_crystal's_gap": 4.15, "highest_filled_level_over_the_valence_edge": 0.01, "lowest_empty_level_over_the_conduction_edge": 0.1, "upper_grain's_edges_over_the_lower's": 0.1}, "HSE06": {"gap": 5.28, "the_perfect_crystal's_gap": 5.29, "highest_filled_level_over_the_valence_edge": 0.0, "lowest_empty_level_over_the_conduction_edge": 0.09, "upper_grain's_edges_over_the_lower's": 0.11}, "PBEsol": {"gap": 3.67, "the_perfect_crystal's_gap": 3.59, "highest_filled_level_over_the_valence_edge": -0.01, "lowest_empty_level_over_the_conduction_edge": 0.16, "upper_grain's_edges_over_the_lower's": 0.09}}, "r²SCAN_other_forms": [{"repeat_in_coincidence_cells": 2, "boundary_energy_J_m2": 0.987, "excess_volume_A3_per_A2": 0.02}, {"repeat_in_coincidence_cells": 1, "boundary_energy_J_m2": 1.032, "excess_volume_A3_per_A2": 0.05}], "r²SCAN_structure": {"about": "The relaxed bicrystal, in Cartesian Å. One boundary lies at z = 15.81, and the other at about -1.", "cell": [[6.782, 0.0, 0.0], [3.254, 6.578, 0.0], [3.037, 1.318, 31.627]], "atoms": ["O 6.68 3.96 0.04", "O 1.56 0.50 0.25", "O 4.55 2.66 0.43", "Zr 4.74 4.85 0.53", "Zr 6.59 1.86 0.73", "Zr 3.34 1.18 1.13", "Zr 8.31 4.82 1.24", "O 5.29 0.30 1.25", "O 1.74 2.63 1.58", "O 6.32 5.72 1.83", "O 3.52 4.88 2.16", "O 6.30 2.34 2.80", "O 3.50 1.48 3.19", "O 8.08 4.61 3.43", "Zr 1.48 2.41 3.72", "O 1.31 0.35 3.83", "Zr 6.54 6.00 4.00", "Zr 3.26 5.37 4.16", "O 5.23 4.47 4.35", "Zr 5.03 2.42 4.41", "O 5.26 0.21 4.74", "O 3.03 3.33 4.93", "O 6.98 2.52 5.32", "O 6.32 6.49 6.00", "O 3.49 5.64 6.37", "O 4.79 2.20 6.58", "Zr 8.28 6.57 6.90", "O 8.08 4.52 7.00", "Zr 3.27 3.62 7.15", "Zr 6.77 2.96 7.33", "O 1.96 2.06 7.48", "Zr 5.01 6.59 7.58", "O 5.25 4.37 7.90", "O 6.55 0.93 8.11", "O 6.97 6.67 8.49", "O 3.06 4.06 9.16", "O 7.00 3.25 9.55", "O 4.77 6.37 9.74", "Zr 5.00 4.15 10.07", "O 4.81 2.11 10.13", "Zr 6.78 1.21 10.32", "Zr 3.50 0.57 10.49", "O 8.73 6.23 10.65", "Zr 8.56 4.17 10.76", "O 1.96 1.96 11.06", "O 6.54 5.10 11.29", "O 3.74 4.24 11.68", "O 6.52 1.70 12.33", "O 3.71 0.86 12.65", "O 8.30 3.94 12.90", "O 4.75 6.28 13.24", "Zr 8.51 1.76 13.24", "Zr 6.69 5.40 13.35", "Zr 3.44 4.72 13.75", "Zr 5.29 1.73 13.96", "O 5.49 3.91 14.06", "O 8.48 6.08 14.23", "O 3.36 2.62 14.44", "O 7.23 1.97 14.80", "O 10.38 5.57 15.62", "O 6.38 6.60 15.85", "O 5.24 1.39 16.15", "O 8.56 3.70 16.27", "Zr 8.41 5.79 16.46", "Zr 3.27 2.20 16.62", "Zr 6.72 2.79 16.82", "O 4.71 3.65 17.05", "Zr 4.93 5.74 17.10", "O 8.18 1.37 17.42", "O 6.85 4.83 17.65", "O 9.65 5.90 18.06", "O 3.62 1.59 18.60", "O 6.43 2.47 18.99", "O 5.11 5.94 19.28", "Zr 8.41 1.57 19.57", "O 8.64 3.63 19.60", "Zr 6.64 4.52 19.81", "Zr 9.91 5.19 20.00", "Zr 4.90 1.54 20.21", "O 7.93 6.06 20.22", "O 4.66 3.75 20.55", "O 10.14 7.22 20.77", "O 2.94 1.50 21.14", "O 6.87 4.00 21.81", "O 9.69 4.88 22.19", "O 5.14 1.75 22.39", "Zr 4.90 3.96 22.71", "O 5.11 6.01 22.77", "Zr 9.91 6.92 22.98", "Zr 3.16 0.98 23.13", "O 7.96 1.88 23.34", "Zr 8.17 3.94 23.40", "O 7.94 6.15 23.72", "O 3.38 3.01 23.92", "O 6.20 3.90 24.30", "O 10.13 6.40 24.97", "O 6.18 7.25 25.34", "O 8.41 4.15 25.56", "O 5.14 1.83 25.88", "Zr 8.17 6.36 25.90", "Zr 9.94 2.71 26.11", "Zr 6.43 3.38 26.30", "O 4.44 4.27 26.51", "Zr 11.44 6.33 26.54", "O 7.96 1.96 26.83", "O 6.64 5.42 27.12", "O 9.45 6.30 27.51", "O 3.43 2.00 28.05", "O 6.22 3.06 28.46", "O 11.67 6.52 28.69", "Zr 8.14 2.15 29.00", "O 8.37 4.24 29.06", "Zr 6.35 5.11 29.28", "Zr 9.81 5.69 29.49", "Zr 4.66 2.11 29.65", "O 4.52 4.20 29.84", "O 7.84 6.51 29.95", "O 6.70 1.30 30.26", "O 9.47 2.33 30.48", "O 5.85 5.93 31.31"]}, "notes_on_the_results": {"doubts": ["The grains are distorted even in their middles (an atom's neighbours lie up to 0.13 Å from their places), so the two boundaries interact. ", "Its other forms may differ from it only in their grains' thickness."]}, "run_times": ["search for the boundary's low forms, on the learned potential NEP89 (in LAMMPS) and the learned potential PET-MAD, 5 runs: 1,206 to 1,656 s each on 16 vCPUs (AMD EPYC).", "r²SCAN relaxation of the bulk, in our DFT code (12 atoms): 24 s on 16 vCPUs (AMD EPYC).", "r²SCAN relaxation of one form of the boundary, with single points of it and of the perfect crystal, in our DFT code, 3 runs (120 to 132 atoms): 67 to 85 s each on 16 vCPUs (AMD EPYC).", "r²SCAN relaxation of one form of the boundary, with single points of it and of the perfect crystal, in our DFT code (264 atoms): 116 s on 32 vCPUs (AMD EPYC).", "choice of the supercell (360 atoms): 2 s on 16 vCPUs (AMD EPYC).", "r²SCAN relaxation of the boundary's supercell, in our DFT code, 2 runs (360 atoms): 51 to 105 s each on 16 vCPUs (AMD EPYC).", "search for the weakest cut, on the learned potential PET-MAD (120 atoms): 185 s on 16 vCPUs (AMD EPYC).", "r²SCAN relaxation and single point of the cleaved cell, in our DFT code (120 atoms): 261 s on 16 vCPUs (AMD EPYC).", "r²SCAN single points of the bicrystal and the perfect crystal, in our DFT code, 2 runs (120 to 132 atoms): 180 to 225 s each on 16 vCPUs (AMD EPYC).", "HSE06 relaxation of the bulk, in our DFT code (12 atoms): 101 s on 16 vCPUs (AMD EPYC).", "HSE06 single points of the bicrystal and the perfect crystal, in our DFT code (120 atoms): 63 s on one H200.", "HSE06 single point of the cleaved cell, in our DFT code (120 atoms): 49 s on one H200.", "PBEsol relaxation of the bulk, in our DFT code (12 atoms): 20 s on 16 vCPUs (AMD EPYC).", "PBEsol single points of the bicrystal and the perfect crystal, in our DFT code (120 atoms): 95 s on 16 vCPUs (AMD EPYC).", "PBEsol single point of the cleaved cell, in our DFT code (120 atoms): 143 s on 16 vCPUs (AMD EPYC).", "r²SCAN single points of the bicrystal and the perfect crystal, in our DFT code (264 atoms): 607 s on 32 vCPUs (Intel Xeon)."]}